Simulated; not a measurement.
{"formula": "AgTiF6", "space_group": "C2/m", "property": "a calculation that gave no result", "of": {"calculation": "magnetocrystalline anisotropy", "settings": {"functional": "r2SCAN", "self-consistent": false}}, "method": {"name": "magnetocrystalline anisotropy, for the crystal as relaxed in r²SCAN+rVV10", "program": "dft"}, "notes": ["The remaining notes are on the crystal's structure and ground state.", "Without a U, the gap in r²SCAN+rVV10 of a compound with moments on an open d shell can be several times too narrow.", "r²SCAN+rVV10 can choose the wrong magnetic order, or give one to a crystal that really has none."], "caution": "The crystal's structure or ground state is in some doubt; see the notes after the results.", "structure": {"cell": {"a": 8.528, "b": 5.664, "c": 5.111, "beta": 117.34}, "sites": [["Ag", "2a", 0, 0, 0], ["Ti", "2d", 0, 0.5, 0.5], ["F", "4i", 0.2787, 0, 0.474], ["F", "8j", 0.0759, 0.2642, 0.795]], "relaxed_in": "r²SCAN+rVV10", "starting_structure": "a calculated one from the Alexandria database"}, "ground_state": {"method": "r²SCAN+rVV10", "program": "dft", "energy_above_hull_meV_per_atom": 13, "magnetic_order": "antiferromagnetic"}, "notes_on_the_results": {"notes": ["The anisotropy is not settled, since second variation couldn't be solved, and self-consistent runs alone aren't made for an order of so low a symmetry. The finest k-mesh has 48 points, with a smearing of 0.05 eV.", "The remaining notes are on the crystal's structure and ground state.", "Another structure of this formula, a measured one (COD 1509334) in space group P-1, lies 13 meV per atom below the crystal."]}, "run_times": {"this_calculation": ["r²SCAN single point with force-theorem magnetic anisotropy, stopped by an error (16 atoms, 48 k-points, spin-polarised): 25 s on 16 vCPUs (AMD EPYC).", "r²SCAN single point (16 atoms, 48 k-points, spin-polarised): 33 s on 4 vCPUs (AMD EPYC).", "pymatgen, Ewald sums of magnetic dipoles: 1 s on 4 vCPUs (AMD EPYC).", "Together these used 8.9 vCPU-minutes."]}}